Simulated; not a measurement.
{"formula": "Mg8Ir2Au", "space_group": "C2/m", "property": "optical response and colour of a metal", "method": {"name": "r²SCAN", "program": "dft", "known_error": "In our tests on 21 metals, its reflectance near 633 nm missed the measured one by 4 percentage points in the median, but by 19 to 28 in copper, TiN and AuAl₂, and in an earlier test by 38 in VN."}, "notes": ["The spectrum is that of independent particles, without local fields or spin–orbit coupling. The free electrons' damping isn't calculated, but taken as 0.1 eV. The transitions between bands are smeared by 0.1 eV, and their lifetimes, which would smooth peaks and dips, are left out.", "A reflectance is a flat surface's at normal incidence, and the colour is that of its mirror reflection in daylight. They and ε are means over polarisations. The film is free-standing and has that mean ε, and the sunlight is AM1.5G. The sphere is far smaller than the wavelength, and a value for a range is a mean over photon energy. The dip is the lowest clear local minimum from 390 to 750 nm, and its place is only rough.", "The lowest plasmon is taken as the first energy at which ε₁ rises through zero with an ε₂ under 2, or under 5 if that zero is sharp. The strongest peak of energy loss can lie far higher. Over 8 eV ε₁ often grazes zero, so the plasmon can be many eV wide, and another zero could have counted. Its energy hasn't been tested against measurement."], "values": {"unscreened_plasma_energy_of_free_electrons_eV": 4.62, "least_unscreened_plasma_energy_over_polarisations_eV": 4.17, "polarisation_of_plasmon_and_onset": "in the direction in which the crystal conducts best", "lowest_plasmon_eV": 13.21, "interband_onset_eV": null, "reflectance_percent": {"450 nm": 58, "550 nm": 57, "633 nm": 61, "650 nm": 62}, "permittivity_at_633_nm": {"ε1": -6.5, "ε2": 17}, "dip_in_reflectance": {"wavelength_nm": 520, "reflectance_percent": 56}, "interband_ε2": {"0.5 eV": 79, "0.75 eV": 50, "1 eV": 34, "1.25 eV": 27, "1.5 eV": 24, "2 eV": 17, "3 eV": 12, "5 eV": 4.1}, "plasmonic_quality_−ε1/ε2_at_633_nm": 0.38, "colour_CIELAB": {"L*": 81, "a*": 3, "b*": -1, "C*": 3}, "sunlight_absorbed_by_an_opaque_piece_percent": 34, "daylight_through_a_10_nm_film_percent": 26, "width_of_hyperbolic_range_eV": 0.0, "absorption_of_a_small_sphere_in_water_um2_per_um3": {"400 to 700 nm": 17, "700 to 1350 nm": 4.8}, "mean_interband_ε2_from_800_to_2500_nm": 39}, "structure": {"cell": {"a": 14.649, "b": 4.468, "c": 6.611, "beta": 113.23}, "sites": [["Mg", "4i", 0.1253, 0, 0.4397], ["Mg", "4i", 0.17, 0, 0.913], ["Mg", "4i", 0.3271, 0, 0.769], ["Mg", "4i", 0.4755, 0, 0.2651], ["Ir", "4i", 0.3065, 0, 0.3372], ["Au", "2a", 0, 0, 0]], "relaxed_in": "r²SCAN", "starting_structure": "a calculated one from the Alexandria database"}, "ground_state": {"method": "r²SCAN", "program": "dft", "energy_above_hull_meV_per_atom": 34, "magnetic_order": "none"}, "notes_on_the_results": {"notes": ["The free electrons' plasma energy is 4.62 eV (5.0 along b, 4.7 nearly perpendicular to the ab plane and 4.2 at 5° from a). The plasmon is given for light polarised in the direction in which the crystal conducts best. With the transitions between bands, the lowest plasmon lies at 13.21 eV, where that polarisation's ε₁ rises through zero and ε₂, with the free electrons' part, is 0.82.", "For light polarised in the direction in which the crystal conducts best, the ε₂ of the transitions between bands is already over 1 at 0.3 eV, the lowest energy that is looked at, so no onset is given. A clear window, in which it stays under 1 just above the plasmon, is looked for only where the plasmon lies under 5 eV.", "The absorption of a small sphere of it in water has no strong, clear peak between 0.5 and 5 eV, but rises to 118 μm² per μm³ by 5 eV. The sphere's plasmon needs ε₁ near −3.5 and a small ε₂."]}, "run_times": {"this_property": ["r²SCAN single point with independent-particle optics (11 atoms, 320 k-points, 80-point k-mesh for the optics, 137 bands, k·p interpolation between the k-points): 39 s on 16 vCPUs (AMD EPYC)."]}}